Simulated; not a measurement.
{"formula": "VFeAs2", "space_group": "Pmn2_1", "property": "magnetic moments under pressure", "method": {"name": "r²SCAN, from cells of slightly less and more volume with the shape and atoms relaxed, at 0 K", "program": "dft", "known_error": "In our tests of r²SCAN on three strongly magnetic metals, the net moment's fall with pressure was within 12% of the measured one in two of them, but three times too small in YFe₂, and in 29 crystals whose d ln m/d ln V was 1 or more, another meta-GGA found no magnetic order in half, and typically differed by a factor of two in the rest."}, "notes": ["The remaining notes are on the crystal's structure and ground state.", "r²SCAN puts the magnetic metals Cr, Fe and Co too low in energy beside many of their compounds, so one that has been made can seem unstable, most of all where that element is among its competing phases.", "r²SCAN can give a metal moments that are too large, or that the real one lacks, and can choose the wrong order."], "values": {"log_moment_slope_with_log_volume": 0.83, "hydrostatic_bulk_modulus_GPa": 122}, "structure": {"cell": {"a": 3.379, "b": 5.675, "c": 6.216}, "sites": [["V", "2a", 0, 0.2444, 0], ["Fe", "2a", 0, 0.7505, 0.1101], ["As", "2a", 0, 0.0578, 0.3779], ["As", "2a", 0, 0.5404, 0.7215]], "relaxed_in": "r²SCAN", "starting_structure": "a calculated one from the Open Quantum Materials Database"}, "ground_state": {"method": "r²SCAN", "program": "dft", "energy_above_hull_meV_per_atom": 26, "magnetic_order": "ferromagnetic"}, "notes_on_the_results": {"notes": ["With 2% less and more volume (steps of 0.02 in ln V), and the shape and atoms relaxed, in the same magnetic order, the pressure changes by +2.59 and −2.29 GPa, which is a bulk modulus of 122 GPa. Each 1% of volume changes a by 0.43%, b by 0.27% and c by 0.30%.", "The integral of the spin density's size, which is 0.96 μB per atom, changes by −1.51% when squeezed and by +1.81% when stretched, so d ln m/d ln V is 0.83. The net moment changes by −0.019 and +0.034 μB per formula unit."]}, "run_times": {"this_property": ["r²SCAN relaxation in a fixed cell, 6 runs (8 atoms, 756 k-points, spin-polarised): from 29 s (2 steps) to 1.9 min (4 steps) on 16 vCPUs (AMD EPYC), summing to 5.4 min."]}}